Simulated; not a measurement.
{"formula": "Ga5P3Se2S", "space_group": "Pmm2", "property": "relaxed structure and formation energy", "method": {"name": "r²SCAN", "program": "dft", "known_error": "On compounds other than oxides and halides in our tests, it missed measured formation enthalpies by 0.06 eV per atom and volumes by 1.6% on average. Its competing phases and elements may have used any of our builds. Put on one zero, their energies agreed within 0.13 meV per atom in nine of ten, but about one magnetic run in fifty ended in another state."}, "notes": ["A learned potential took the relaxation's first steps, and DFT finished it. No distortion of lower symmetry was looked for, except any that an order of spins or orbitals brings, so the crystal may be unstable against one.", "The hull is built from a list of measured and predicted phases of these elements, in the same method. Most of those were relaxed by a learned potential and then loosely by DFT, which in a few left the potential's cell as it was.", "A label such as Ga1 counts that element's sites, in the structure's order.", "Our list of phases has no other structure of this formula, so none was compared.", "The gap in r²SCAN is typically 20 to 30% too narrow, by our tests."], "structure": {"cell": {"a": 3.85, "b": 11.437, "c": 5.493}, "sites": [["Ga", "1a", 0, 0, 0], ["Ga", "2g", 0, 0.3416, 0.0083], ["Ga", "2h", 0.5, 0.1653, 0.4971], ["P", "1c", 0.5, 0, 0.7511], ["P", "2g", 0, 0.1693, 0.2487], ["Se", "2h", 0.5, 0.3456, 0.7293], ["S", "1b", 0, 0.5, 0.2422]], "relaxed_in": "r²SCAN", "before_relaxation": {"source": "a calculated one, made by putting other elements into a structure from the Materials Project or the Crystallography Open Database and relaxing it with the learned potential PET-OMat", "space_group": "Pmm2", "cell": {"a": 3.891, "b": 11.56, "c": 5.553}, "sites": [["Ga", "1a", 0, 0, 0], ["Ga", "2g", 0, 0.3412, 0.0087], ["Ga", "2h", 0.5, 0.165, 0.4974], ["P", "1c", 0.5, 0, 0.7513], ["P", "2g", 0, 0.169, 0.249], ["Se", "2h", 0.5, 0.3463, 0.7281], ["S", "1b", 0, 0.5, 0.2415]]}}, "values": {"formation_energy_eV_per_atom": -0.619, "energy_above_hull_meV_per_atom": 5, "cohesive_energy_eV_per_atom": 3.56, "band_gap_eV": 1.76, "gap_is_direct": false, "least_direct_gap_eV": 1.85, "density_g_per_cm3": 4.34, "volume_Å3_per_atom": 21.99, "magnetic_order": "none", "dimensions_of_bonding": 3, "is_polar": true, "nearest_neighbours_Å": {"Ga–S": 2.22, "Ga–P": 2.35, "Ga–Se": 2.42}, "neighbours": {"Ga1": "4 P (2 at 2.36 and 2 at 2.37 Å) [GaP₄ tetrahedron]", "Ga2": "1 S at 2.22 Å, 1 P at 2.37 Å and 2 Se at 2.46 Å [GaSPSe₂ tetrahedron, angles 103 to 111°]", "Ga3": "3 P (1 at 2.35 and 2 at 2.36 Å) and 1 Se at 2.42 Å [GaP₃Se tetrahedron]", "P1 and P2": "4 Ga at 2.35 to 2.37 Å", "Se": "3 Ga (1 at 2.42 and 2 at 2.46 Å)", "S": "2 Ga at 2.22 Å (109° apart)"}, "shortest_distances_of_other_pairs_Å": {"Ga–Ga": 3.62}, "lowest_mixture_of_other_formulas": [{"formula": "GaP", "space_group": "F-43m", "share_of_atoms": 0.545, "formation_energy_eV_per_atom": -0.526, "structure_is_from": "the Materials Project"}, {"formula": "Ga2Se3", "space_group": "Cc", "share_of_atoms": 0.227, "formation_energy_eV_per_atom": -0.704, "structure_is_from": "the Materials Project"}, {"formula": "Ga2SeS2", "space_group": "I4_1md", "share_of_atoms": 0.227, "formation_energy_eV_per_atom": -0.778, "structure_is_by_analogy": true}], "energy_above_that_mixture_meV_per_atom": 5}, "notes_on_the_results": {"notes": ["Through its 4 P, Ga1 shares corners with 12 Ga (Ga–P–Ga 109 to 111°). Through its 1 P, 2 Se and 1 S, Ga2 shares corners with 8 Ga (Ga–S/Se/P–Ga 103 to 111°). Through its 3 P and 1 Se, Ga3 shares corners with 11 Ga (Ga–P/Se–Ga 107 to 110°).", "The formation energy is relative to α-Ga, black P (measured enthalpies usually start from red P or else from white P, which lies higher), trigonal Se and orthorhombic S₈.", "No moments survive from a start with parallel spins.", "The band gap is indirect, from the zone-boundary point k = (0, 0.5, 0) to the zone-boundary point k = (0, 0.5, 0.5). The least direct gap lies at Γ. Here k is in the reciprocal axes of the conventional cell."]}, "run_times": {"relaxation_and_ground_state": ["The learned potential PET-MAD, first guess at the structure, which DFT may not use (11 atoms): 11 s on 4 vCPUs (Intel Xeon).", "r²SCAN single point, 2 runs (11 atoms): 24 s (180 k-points) and 32 s (40 k-points, spin-polarised) on 4 vCPUs (AMD EPYC).", "r²SCAN relaxation (11 atoms, 40 k-points, 5 steps): 18 s on 4 vCPUs (AMD EPYC).", "r²SCAN single point with band energies, 2 runs (11 atoms, 40 k-points): 31 s (bands at 82 k-points) and 34 s (bands at 36 k-points) on 4 vCPUs (AMD EPYC).", "Together these used 10 vCPU-minutes."]}}